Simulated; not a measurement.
{"formula": "VSiO3", "space_group": "C2/c", "property": "relaxed structure and formation energy", "method": {"name": "r²SCAN+U (U = 1 eV on V)", "program": "dft", "known_error": "On oxides and halides with a U in our tests, it missed measured formation enthalpies by 0.03 eV per atom and volumes by 1% on average. Its competing phases and elements may have used any of our builds. Put on one zero, their energies agreed within 0.13 meV per atom in nine of ten, but about one magnetic run in fifty ended in another state."}, "notes": ["A learned potential took the relaxation's first steps, and DFT finished it. No distortion of lower symmetry was looked for, except any that an order of spins or orbitals brings, so the crystal may be unstable against one.", "The hull is built from a list of measured and predicted phases of these elements, in the same method. Most of those were relaxed by a learned potential and then loosely by DFT, which in a few left the potential's cell as it was.", "The energies of the metals with a U, and of O₂, F₂ and Cl₂, each have a shift that is fitted to measured formation enthalpies.", "A label such as V1 counts that element's sites, in the structure's order.", "The formation energy is relative to V's fitted energy, diamond Si and O₂'s fitted energy.", "Our list of phases has no other structure of this formula, so none was compared.", "The relaxed crystal is itself among the listed phases, one from the Materials Project.", "In our tests on oxides, the gap in r²SCAN with a U missed measured ones by 0.5 eV on average, and was about as often too wide as too narrow.", "r²SCAN+U can choose the wrong magnetic order, or give one to a crystal that really has none."], "values": {"formation_energy_eV_per_atom": -2.743, "energy_above_hull_meV_per_atom": 19, "band_gap_eV": 2.54, "gap_is_direct": false, "least_direct_gap_eV": 2.59, "density_g_per_cm3": 4.01, "volume_Å3_per_atom": 10.53, "magnetic_order": "antiferromagnetic", "kind_of_order_is_decided_in_this_method": true, "net_moment_μB_per_formula_unit": 0.0, "dimensions_of_bonding": 3, "is_polar": false, "nearest_neighbours_Å": {"Si–O": 1.58, "V–O": 2.09}, "neighbours": {"V1": "6 O (2 at 2.09, 2 at 2.13 and 2 at 2.18 Å) [VO₆ octahedron, angles 80 to 99°]", "V2": "6 O (2 at 2.11, 2 at 2.15 and 2 at 2.32 Å) [VO₆ octahedron, angles 81 to 98°]", "Si": "4 O at 1.58 to 1.68 Å [SiO₄ tetrahedron, angles 106 to 116°]", "O1": "1 Si at 1.58 Å and 2 V at 2.09 and 2.11 Å", "O2": "1 Si at 1.62 Å and 3 V (1 at 2.13, 1 at 2.15 and 1 at 2.18 Å)", "O3": "2 Si at 1.67 and 1.68 Å (124° apart) and 1 V at 2.32 Å"}, "shortest_distances_of_other_pairs_Å": {"Si–Si": 2.96, "V–V": 2.97, "V–Si": 3.26}, "lowest_mixture_of_other_formulas": [{"formula": "V2SiO4", "space_group": "Fd-3m", "share_of_atoms": 0.7, "formation_energy_eV_per_atom": -2.609, "structure_is_from": "the Materials Project"}, {"formula": "SiO2", "space_group": "P3_221", "share_of_atoms": 0.3, "formation_energy_eV_per_atom": -3.12, "structure_is_from": "the Materials Project"}], "energy_above_that_mixture_meV_per_atom": 19}, "structure": {"cell": {"a": 9.578, "b": 8.985, "c": 4.973, "beta": 100.28}, "sites": [["V", "4e", 0, 0.0936, 0.25], ["V", "4e", 0, 0.7263, 0.25], ["Si", "8f", 0.2007, 0.4103, 0.2916], ["O", "8f", 0.1248, 0.2679, 0.1453], ["O", "8f", 0.1272, 0.0928, 0.6483], ["O", "8f", 0.1475, 0.4434, 0.5891]], "relaxed_in": "r²SCAN+U (U = 1 eV on V)", "before_relaxation": {"source": "a calculated one from the Materials Project", "space_group": "C2/c", "cell": {"a": 9.508, "b": 8.99, "c": 5.045, "beta": 100.76}, "sites": [["V", "4e", 0, 0.093, 0.25], ["V", "4e", 0, 0.7189, 0.25], ["Si", "8f", 0.2018, 0.4098, 0.2896], ["O", "8f", 0.123, 0.2681, 0.1436], ["O", "8f", 0.1245, 0.0963, 0.6476], ["O", "8f", 0.1498, 0.4451, 0.584]]}}, "notes_on_the_results": {"notes": ["Through its 6 O, V1 shares edges with 5 V, and corners with 6 Si. Through its 6 O, V2 shares edges with 3 V, and corners with 8 Si. Through its 4 O, Si shares corners with 7 V and 2 Si (Si–O–Si 124°).", "Occupations of the d shells' natural orbitals, out of 1 for each spin, with U = 1 eV on V: V1, majority 0.99, 0.97 × 2, 0.14 × 2 and minority 0.12 × 2, 0.06, 0.05, 0.04; V2, majority 0.99 × 2, 0.98, 0.14, 0.11 and minority 0.12, 0.09, 0.04 × 2, 0.03.", "The band gap is indirect, from the zone-boundary point k = (1, 0, −0.5) to Γ. The least direct gap lies at Γ. Here k is in the reciprocal axes of the conventional cell."]}, "run_times": {"relaxation_and_ground_state": ["The learned potential PET-OMat, first guess at the structure, which DFT may not use (20 atoms): 8 s on 4 vCPUs (Intel Xeon).", "r²SCAN+U single point, 11 runs (20 atoms): from 10 s (48 k-points, spin-polarised) to 39 s (196 k-points, spin-polarised) on 4 vCPUs, summing to 3.0 min.", "r²SCAN+U single point, 18 runs (spin-polarised): from 6 s (40 atoms, 24 k-points, light settings) to 51 s (20 atoms, 196 k-points) on 16 vCPUs, summing to 3.5 min.", "r²SCAN+U relaxation (20 atoms, 48 k-points, spin-polarised, 6 steps): 13 s on 4 vCPUs (AMD EPYC 9R05).", "r²SCAN+U relaxation (20 atoms, 48 k-points, spin-polarised, 7 steps): 15 s on 16 vCPUs (AMD EPYC).", "r²SCAN+U single point with band energies, 2 runs (20 atoms, 196 k-points, spin-polarised): 24 s (bands at 15 k-points) and 31 s (bands at 105 k-points) on 16 vCPUs (AMD EPYC).", "Together these used 87 vCPU-minutes."]}}